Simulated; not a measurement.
{"formula": "SrYAuSe3", "space_group": "C2/m", "property": "effective masses", "method": {"name": "r²SCAN+rVV10 without spin–orbit coupling or phonons, as the bare bands' conductivity masses, averaged over each edge's carriers at 300 K", "program": "The DFT code and BoltzTraP2 26.3.1", "known_error": "Our tests don't cover masses that fail their checks, or that are from a gap under 0.1 eV."}, "notes": ["Carrier masses, by BoltzTraP2 on the DFT code's bands in r²SCAN+rVV10 without spin–orbit coupling, whose gap is 0.10 eV. They are averaged over the carriers in all of a band edge's valleys at 300 K, with one relaxation time. The figures in these notes are only a guide, and aren't given as values."], "caution": "Some of these results are doubtful; see the notes after them.", "values": {"electron_mass_mₑ": null, "hole_mass_mₑ": null}, "structure": {"cell": {"a": 18.302, "b": 4.072, "c": 8.402, "beta": 101.43}, "sites": [["Sr", "4i", 0.1272, 0, 0.5777], ["Y", "4i", 0.1639, 0, 0.0924], ["Au", "4i", 0.4541, 0, 0.7843], ["Se", "2a", 0, 0, 0], ["Se", "2d", 0, 0.5, 0.5], ["Se", "4i", 0.3133, 0, 0.66], ["Se", "4i", 0.3256, 0, 0.1387]], "relaxed_in": "r²SCAN+rVV10", "starting_structure": "a calculated one from the Open Quantum Materials Database"}, "ground_state": {"method": "r²SCAN+rVV10", "program": "dft", "energy_above_hull_meV_per_atom": 85, "magnetic_order": "none"}, "notes_on_the_results": {"notes": ["Electrons, whose edge lies at Γ: 0.033 mₑ along b, 0.16 at 5° from the normal to the ab plane and 0.23 at 5° from a, with a harmonic mean of 0.073. Their density-of-states mass, with all bands and valleys, is 0.092 mₑ. At the edge's own wavevector, the next band lies 1.04 eV higher. Among the states within 0.1 eV of the edge, that vertical distance falls to about 0.87 eV.", "Holes, whose edge lies at Γ: 0.068 mₑ along b, 0.80 along c and 4.58 normal to the bc plane, with a harmonic mean of 0.18. Their density-of-states mass, with all bands and valleys, is 0.52 mₑ. At the edge's own wavevector, the next band lies 0.48 eV lower. Among the states within 0.1 eV of the edge, that vertical distance falls to about 0.39 eV.", "With a gap under 0.1 eV the masses are unsure, since a slight error in the levels could close it, or change a light mass greatly.", "The remaining notes are on the crystal's structure and ground state.", "In r²SCAN+rVV10, a gap as narrow as this crystal's is often half the real one, or less."]}, "run_times": {"this_property": ["r²SCAN+rVV10 single point with band energies, 6 runs (12 atoms, 160 k-points): from 21 s (bands at 58 k-points) to 32 s (bands at 104 k-points) on 16 vCPUs (Intel Xeon), summing to 2.8 min.", "BoltzTraP2, band interpolation and Boltzmann transport (12 atoms, 3 bands, 497 irreducible k-points): 29 s on 4 vCPUs (AMD EPYC).", "Together these used 47 vCPU-minutes."]}}